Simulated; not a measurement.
{"formula": "CuSeS", "space_group": "Pmn2_1", "property": "orbital make-up of the electronic states", "method": {"name": "r²SCAN, with Löwdin's projections of the states", "program": "our DFT code", "known_error": "In our tests on 61 crystals, our DFT code and VASP agreed within 0.05 eV on a centre and 1 point on a share nine times in ten, but another choice of orbitals often changes a share by 10 to 60% of itself, and typically moves a centre by 0.1 eV, or by 0.3 for an early metal's d and 0.7 for a metal's p."}, "notes": ["Our DFT code projects the states on free atoms' orbitals, made orthogonal by Löwdin's method, and our own script averages over energy, so counts and shares are approximate.", "A shell's centre is the mean energy of the middle 80% of its filled states, over all its element's atoms, and its marks are the means around their 10% and 90% points. Its count includes its share of the bonds, so a formally empty shell has one too.", "Energies are from the Fermi level, and states are counted down to −12 eV, or −17 for Se 4p and S 3p. A shell may have gaps between its marks, so its centre is a mean and needn't be a level. Weight in a distant band can pull a mark far out, and the centre too.", "Densities of states are of both spins, and are converged to about 5%, except beside narrow peaks and in dips. Those at the Fermi level are averaged over about 0.1 eV, so beside a steep edge they take in its tail.", "The rest of the states lies in shells that aren't named, such as most elements' outer s, or in no orbital, as between the atoms. Most metals' empty p shells aren't projected on, so their neighbours' counts and shares take in part of that weight.", "These states are calculated without spin–orbit coupling, which would split Se 4p."], "values": {"filled_shells": {"Cu 3d": {"electrons_per_atom": 9.6, "centre_eV": -2.77, "lower_mark_eV": -4.2, "upper_mark_eV": -1.4}, "Se 4p": {"electrons_per_atom": 4.3, "centre_eV": -4.01, "lower_mark_eV": -7.5, "upper_mark_eV": -0.8}, "S 3p": {"electrons_per_atom": 4.5, "centre_eV": -4.33, "lower_mark_eV": -7.3, "upper_mark_eV": -1.1}}, "states_at_the_fermi_level_per_eV_per_atom": 0.45, "mean_states_per_eV_per_atom_in_ranges_from_the_fermi_level": {"−1.5 to 0 eV": 0.61, "−0.3 to 0 eV": 0.5, "0 to 0.3 eV": 0.42, "0 to 1.5 eV": 0.22}, "shares_at_the_fermi_level_percent": {"Se 4p": 40, "Cu 3d": 28, "S 3p": 27, "the rest": 5}, "states_at_the_fermi_level_per_eV_per_atom_of_its_element": {"Cu 3d": 0.38, "Se 4p": 0.53, "S 3p": 0.37}}, "structure": {"cell": {"a": 3.677, "b": 4.883, "c": 5.995}, "sites": [["Cu", "2a", 0, 0.224, 0], ["Se", "2a", 0, 0.4299, 0.389], ["S", "2a", 0, 0.0714, 0.6085]], "relaxed_in": "r²SCAN", "starting_structure": "a calculated one from the Open Quantum Materials Database"}, "ground_state": {"method": "r²SCAN", "program": "our DFT code", "energy_above_hull_meV_per_atom": 50, "magnetic_order": "none"}, "notes_on_the_results": {"notes": ["Within 1.5 eV of the Fermi level the density of states, per eV and atom and averaged over about 0.1 eV, is highest (0.83) at −1.30 eV. It stays above half of that from −1.68 to +0.18 eV, which reaches beyond those 1.5 eV. Unaveraged, it is under 0.002, as in a gap or a very light band, from about +1.08 to +1.53 eV."]}, "run_times": {"this_property": ["Our DFT code, r²SCAN single point with density of states (6 atoms, 420 k-points, 2,772-point k-mesh for the density of states): 21 s on 16 vCPUs (AMD EPYC)."]}}